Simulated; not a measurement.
{"formula": "LuNiAl2", "space_group": "Cmcm", "property": "Bader charges", "method": {"name": "r²SCAN, with Bader's analysis of the density", "program": "our DFT code", "known_error": "In our tests on over 100 crystals, our DFT code's and VASP's mean charges of an element differed by 0.01 e in the median, and by about 0.3 e at most, in perchlorates, where our DFT code's match a calculation with all the electrons."}, "notes": ["A Bader charge is not an oxidation state: in a salt it's usually smaller, and in an alloy it also counts how the atoms share the space.", "Our own script averages the atoms' charges, and gives any maximum of the density on a bond between two like atoms of a non-metal or metalloid to those atoms.", "Electrons between the atoms, as in an electride, count as an atom's unless the density has a maximum there."], "structure": {"cell": {"a": 4.014, "b": 9.84, "c": 6.779}, "sites": [["Lu", "4c", 0, 0.0634, 0.25], ["Ni", "4c", 0, 0.786, 0.25], ["Al", "8f", 0, 0.3467, 0.0536]], "relaxed_in": "r²SCAN", "starting_structure": "a calculated one from the Materials Project"}, "values": {"mean_charges_e": {"Lu": 1.51, "Ni": -3.2, "Al": 0.84}, "mean_basin_volumes_Å3": {"Lu": 15.3, "Ni": 26.2, "Al": 12.7}}, "ground_state": {"method": "r²SCAN", "program": "our DFT code", "energy_above_hull_meV_per_atom": 0, "magnetic_order": "none"}, "run_times": {"this_property": ["Our DFT code, r²SCAN single point with Bader charges (8 atoms, 750 k-points): 44 s on 4 vCPUs (AMD EPYC)."]}}